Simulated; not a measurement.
{"formula": "VIr", "space_group": "Cmmm", "property": "phonon spectrum", "method": {"name": "harmonic phonons by finite displacements in r²SCAN", "program": "The DFT code for the forces and phonopy 4.13 for the interpolation, with our own scripts for the force constants and sums", "known_error": "Our tests against measurement had no spectrum whose electrons changed their state."}, "notes": ["Wavevectors q are in the reciprocal axes of the conventional cell.", "The values leave out spin–orbit coupling."], "caution": "Some of these results are doubtful; see the notes after them.", "values": {"has_imaginary_modes": null, "highest_frequency_cm-1": null, "mean_frequency_cm-1": null, "zero_point_energy_meV_per_atom": null, "vibrational_entropy_J_per_K_mol_atoms": null, "isochoric_heat_capacity_J_per_K_mol_atoms": null}, "structure": {"cell": {"a": 5.745, "b": 6.731, "c": 2.811}, "sites": [["V", "4g", 0.2034, 0, 0], ["Ir", "4j", 0, 0.2832, 0.5]], "relaxed_in": "r²SCAN", "starting_structure": "a measured one from the Crystallography Open Database"}, "ground_state": {"method": "r²SCAN", "program": "dft", "energy_above_hull_meV_per_atom": 0, "magnetic_order": "antiferromagnetic", "kind_of_order_is_decided_in_this_method": false}, "notes_on_the_results": {"notes": ["The spectrum isn't settled, since shifts of the atoms by about 0.003 Å changed the energy or the moments by more than harmonic forces allow.", "So the following numbers, which the forces give all the same, don't count as values. They may be far off, and show neither that the crystal is stable nor that it would distort. They were found by frozen waves at 8 distinct wavevectors, interpolated by phonopy from a superlattice that is at least 10 Å across. The lowest mode is 86 cm⁻¹ at q = (0, 1/2, 1/4).", "At Γ the optical modes are at 121, 146, 147, 186, 203, 204, 236, 285 and 302 cm⁻¹. The whole spectrum's top is 376 cm⁻¹.", "On the zone's boundary, where a wave doubles the cell, the lowest mode at the softest points is 89 cm⁻¹ at q = (1/2, 1/2, 0), 100 cm⁻¹ at q = (1, 0, 0), 104 cm⁻¹ at q = (1, 0, 1/2) and 112 cm⁻¹ at q = (0, 0, 1/2). The softest has 80% of its kinetic energy on Ir and 20% on V.", "The sums over the zone give a mean frequency of 191 cm⁻¹, a zero-point energy of 35.5 meV per atom, and at 298 K an entropy of 29.9 and a heat capacity of 23.1 J/(K·mol of atoms).", "The remaining notes are on the crystal's structure and ground state.", "The magnetic order is undecided, since the lowest states are too close to rank with confidence. DFT often gives a metal weak moments that the real one lacks, so this one's may not be real."]}, "run_times": {"this_property": ["r²SCAN single point, 28 runs (spin-polarised): from 92 s (4 atoms, 2,800 k-points) to 26 min (16 atoms, 700 k-points) on 16 vCPUs, summing to 3.6 h.", "r²SCAN single point (8 atoms, 1,400 k-points, spin-polarised): 21 min on 32 vCPUs (Intel Xeon).", "r²SCAN single point, with its SCF unconverged, 2 runs (8 atoms, 1,400 k-points, spin-polarised): 17 to 26 min each on 16 vCPUs (AMD EPYC).", "phonopy, phonon spectrum and thermal properties from given force constants (4 atoms): 1 s on 4 vCPUs (AMD EPYC).", "Together these used 80 vCPU-hours."]}}